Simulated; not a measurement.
{"formula": "HoIn3", "space_group": "Pm-3m", "property": "surface energy and work function", "of": {"face": "(1 1 1)", "termination": "HoIn3, with HoIn3 at 2.65 Å beneath it as cut"}, "method": {"name": "r²SCAN on a slab", "program": "our DFT code", "known_error": "In our r²SCAN tests, work functions were 0.2 eV too low on average and up to 0.7 (37 faces of 16 crystals), and five elements' mean surface energies within 21% of measurement; compounds' are untested."}, "notes": ["The surface stress is rough: in our test on one face of a metal, it went from 0.8 to 1.9 N/m with the mesh and the thickness.", "The cut breaks 16.4 Ho–In (3.24 Å) and 16.4 In–In (3.24 Å) bonds per nm², for the two new faces together.", "The slab is bare and stoichiometric. A learned potential (PET-OMat) chose its cut and starting positions, from which r²SCAN relaxed it. A reconstruction may have been missed, and no other thickness was tried.", "The remaining notes are on the crystal's structure and ground state.", "Ho is calculated as trivalent, with its 4f electrons held in the core, so their moment and levels are left out. Its PAW file is pslibrary's, regenerated with an added f projector that was set by agreement with VASP."], "caution": "The crystal's structure or ground state is in some doubt; see the notes after the results.", "values": {"surface_energy_J_per_m2": 0.7, "work_function_eV": 4.03, "tensile_surface_stress_averaged_over_directions_N_per_m": 2.1, "outer_atoms_move_out_from_slab_middle_A": {"Ho": -0.13, "In": 0.22}}, "structure": {"cell": {"a": 4.589}, "sites": [["Ho", "1a", 0, 0, 0], ["In", "3c", 0, 0.5, 0.5]], "relaxed_in": "r²SCAN", "starting_structure": "a measured one from the Crystallography Open Database", "slab": {"atoms": 24, "thickness_A": 15.9, "surface_cell": {"a": 6.49, "b": 6.49, "gamma": 60.0}}}, "ground_state": {"method": "r²SCAN", "program": "our DFT code", "energy_above_hull_meV_per_atom": 0, "magnetic_order_without_4f_moments": "none"}, "notes_on_the_results": {"notes": ["The remaining notes are on the crystal's structure and ground state.", "Learned potentials relaxed some other structures of this formula and put them higher, and DFT didn't calculate them, so one may still be lower."]}, "run_times": {"this_property": ["The learned potential PET-OMat, first guess at the structure, which DFT may not use (4 atoms): 10 s on 4 vCPUs (AMD EPYC).", "The learned potential PET-OMat, screening and relaxations of candidate slabs, 3 runs (at most 112 atoms): from 32 s (1 face) to 58 s (9 faces) on 16 vCPUs, summing to 2.1 min.", "Our DFT code, r²SCAN relaxation in a fixed cell (24 atoms, 36 k-points, cell with vacuum, 5 steps): 41 s on 4 vCPUs (AMD EPYC 9R45).", "Our DFT code, r²SCAN single point (24 atoms, 81 k-points, cell with vacuum): 25 s on 16 vCPUs (AMD EPYC).", "Our DFT code, r²SCAN single point, 2 runs: 30 s (4 atoms, 2,025 k-points) and 88 s (8 atoms, 1,080 k-points) on 4 vCPUs (Intel Xeon).", "Our DFT code, r²SCAN relaxation in a fixed cell, 3 runs (cell with vacuum): from 14 s (12 atoms, 64 k-points, 4 steps) to 94 s (20 atoms, 48 k-points, 5 steps) on 16 vCPUs (Intel Xeon), summing to 3.0 min.", "Our DFT code, r²SCAN single point, 3 runs: from 13 s (4 atoms, 2,160 k-points) to 35 s (12 atoms, 144 k-points, cell with vacuum) on 4 vCPUs (Intel Xeon), summing to 78 s.", "Our DFT code, r²SCAN single point, 2 runs (cell with vacuum): 70 s (40 atoms, 54 k-points) and 79 s (20 atoms, 108 k-points) on 16 vCPUs (Intel Xeon).", "Together these used 2.4 vCPU-hours.", "These runs were for 4 cuts of its faces together."]}}